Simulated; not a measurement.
{"step": "RhCl(CO)2* → RhCl(CO)* + CO*", "covered_by": "H*, 6 in the cell, or 6.0 a nm²", "face": "Rh(111)", "about": "Part of a network of reactions for the thermal atomic layer deposition of Rh on itself. The slab was cut from the crystal at rev-vdW-DF2's lattice (a = 3.811 Å), and is 6.6 Å thick, with its lowest 50% of atoms held. In rev-vdW-DF2's tests of this slab with Cl, CO and an adatom, a finer k-mesh than the energies' moved an energy of adsorption by up to 0.01 eV (0.6%), a wider cell (where the site was the same) by 0.04 eV (2.1%), and more held layers by 0.06 eV (3.0%), where the percentages are of those energies' mean size. The clean slab has no moment in rev-vdW-DF2, but r²SCAN+rVV10 has a magnetic state that is 3 meV an atom lower, which isn't used.", "method": "Plane-wave PAW DFT in our DFT code. rev-vdW-DF2 made the structures and vibrations, from starts that learned potentials proposed, and r²SCAN+rVV10, optB88-vdW and RPBE are single points on those structures. optB88-vdW is close kin to rev-vdW-DF2, so their agreement shows little. RPBE has no dispersion, so it binds large fragments too weakly, to the slab and to each other. A star marks what is adsorbed. Energies are electronic, with no zero-point energy unless they say so. PET-MAD ran with D3 dispersion. The slab is Rh64, with its lowest 32 atoms held, in a cell of 1.01 nm² by 22.5 Å, with a dipole correction. Its k-mesh is 2×2 shifted for structures and 3×3 shifted for energies, which are extrapolated from a Gaussian smearing of 0.2 eV. Each energy had a search for lower electronic states. rev-vdW-DF2's also tested for a magnet, and the other methods have spin only where it found one. In a bond or a structure the slab's atoms are marked (s) and the layer's (l), and z is from the slab's highest atom under the layer alone. Atoms count as bonded within 1.22 times the sum of their covalent radii plus 0.1 Å, and hollows of different stacking aren't told apart. Wavenumbers are with the slab held still, so by the reduced mass the stretch of a bond to one of its atoms is too low, by up to about half where that atom is much the lighter. The layer is held still too, so the stretch of a heavy atom's bond to one of its light atoms can be several times too low. The layer's copies are spectators, and whatever the equation names is added to them. Every structure has that same count, which stay whole on the slab but are arranged anew, and its energy is taken against the layer alone, as its own search arranged it, which needn't be the lowest way. What is added can squeeze the spectators into the rest of a small cell, which can cost more than on a wide face at this coverage. Only a metal atom that is added, bare or in a complex, may bond to spectators, and not if one of its ligands is their like. Any other bond to one counts as another species, and so as another step. Whether such a layer would form, or last at a process's temperature, isn't tested here. Each reactant and product is at its lowest found, in a cell of its own with the whole layer. But RhCl(CO)2* was sought by landing the free molecule, so a lower form may lie behind a barrier. A path may pass through such a form, and the values still count from the given one.", "the_layer_alone_in_rev-vdW-DF2": {"copies_by_their_bonds": {"H to 3 Rh": 6}}, "search": "The learned potential PET-MAD began 18 scans and 40 guesses with the bonds half made, tried tops in 64 further arrangements of the spectators, and refined the lowest. DFT tried 4 of its lowest paths, and a lower one may exist. Moves between sites, of the spectators too, are taken to be faster than the step.", "known_errors": ["Against 15 barriers of small molecules on Ru, Rh, Ir and NiAl, derived from measurements (three are those of functionals that match molecular beams, one of them RPBE), the mean absolute error was 0.41 eV (46% of the mean size) in rev-vdW-DF2, 0.50 (55%) in r²SCAN+rVV10, 0.35 (39%) in optB88-vdW and 0.16 (18%) in RPBE. On average rev-vdW-DF2 put the 7 from the gas 0.56 eV (77%) too low, the 5 splittings on the surface 0.29 eV (31%) too low and the 3 recombinations 0.28 eV (22%) too high. In rev-vdW-DF2, 29 differences between them of over 0.2 eV (0.87 on average) were 58% off, and 86% had the right sign. So rev-vdW-DF2 missed our pass mark (0.2 eV and 25%, with differences under 50% off and 85% right in sign). RPBE met it. Trends between faces are barely tested. No measured case had a halogen, a precursor or a large ligand, or was on Mo or a silicide.", "In all 26 whole reactions that were checked against tabulated enthalpies (of metal halides, carbonyls and RuO₄), all four methods put the way from the gaseous precursor to the film too far uphill, by a mean 1.6 to 1.9 eV a molecule (47% to 57% of the mean size). Their spread doesn't show this error, and how it's shared among the steps is unknown.", "That check is of clean faces. Among spectators only two values were checked, water's binding among O on Ru and CO's barrier to burning among O on Rh (with 0.44 of a layer, against the measured 0.5), and the mean absolute error was 0.18 eV (20% of the mean size) in rev-vdW-DF2, 0.33 (37%) in r²SCAN+rVV10, 0.18 (21%) in optB88-vdW and 0.27 (30%) in RPBE. These are too few for a pass.", "A lower arrangement may exist. A fragment that is no step's reactant has seldom had such a start.", "Of 161 random states and tops on covered faces, a search twice as long from another seed found one lower by over 0.1 eV for 29 (18%), by 1.12 eV at most, and only a higher one for 25. It found one for 1 of the 2 that had none.", "In 14 random cases with no spin in the narrower cells, VASP's r²SCAN+rVV10 gave the saddles' heights over their two ends within 0.008 eV of this program's on average (1.0% of their mean size), and 0.04 eV at worst."], "outcome": "The top is a saddle that was converged on DFT's forces, with a negative curvature along its mode. DFT relaxations from its two sides gave the structures before and after it. Those could stop at 0.05 eV/Å, so either may be a shelf and no true minimum. The saddle's mode hardly changes the reacting Rh–C distance, so it's mainly another motion, such as a turn, a slide or an approach to the slab.", "top_above_the_reactants_eV": {"covered": {"rev-vdW-DF2": 0.13, "r²SCAN+rVV10": 0.15, "optB88-vdW": 0.16, "RPBE": 0.2, "range": "0.07 eV, 44% of their mean size (0.03 eV without RPBE)"}, "clean": {"rev-vdW-DF2": 0.29, "r²SCAN+rVV10": 0.31, "optB88-vdW": 0.27, "RPBE": 0.26}}, "top_above_the_free_molecule_eV": {"covered": {"rev-vdW-DF2": -3.24, "r²SCAN+rVV10": -3.75, "optB88-vdW": -3.19, "RPBE": -1.48, "range": "2.27 eV, 78% of their mean size (0.56 eV without RPBE)", "signs": "agree"}, "clean": {"rev-vdW-DF2": -3.29, "r²SCAN+rVV10": -3.82, "optB88-vdW": -3.26, "RPBE": -1.66}}, "rise_of_the_top_from_the_clean_face_eV": {"rev-vdW-DF2": 0.05, "r²SCAN+rVV10": 0.07, "optB88-vdW": 0.07, "RPBE": 0.18, "range": "0.13 eV, of values near zero (0.02 eV without RPBE)", "signs": "agree"}, "entrance": "PET-MAD pressed the molecule through the layer onto the slab and lifted it off in several ways, and DFT relaxed only the highest point of the lowest one or two, with the height of its centre held and springs that keep its bonds from stretching far, which can raise it. A point whose layer then moved by over 0.8 Å is passed over, so the easiest way in may be lower. It lay 2.6 Å from the slab, and at -0.54 eV against the free molecule in rev-vdW-DF2. So no clear barrier over the gas was seen, but the potential may hide one further in.", "rates": {"about": "By transition-state theory, at kT/h over the highest in free energy of the top and the two sides, with no tunnelling, diffusion or count of equivalent paths. Where two fragments meet, a constant is per site, and is to be multiplied by both coverages. The adsorbate's atoms vibrate harmonically on a rigid slab, with imaginary modes and those under 50 cm⁻¹ raised to that, which understates the entropy of what is loosely bound. They leave out the layer's own vibrations and the entropy of its arrangements. The products apart have no energy here, so no rise to them is counted.", "°C": [200, 300, 400], "forward": {"rev-vdW-DF2_zero_point_change_to_the_top_eV": -0.03, "rev-vdW-DF2_prefactor_over_the_top_at_300_°C_per_s": "2.8e+12", "log10_rate_constant_per_s": {"rev-vdW-DF2": [11.3, 11.5, 11.7], "r²SCAN+rVV10": [11.1, 11.4, 11.6], "optB88-vdW": [11.0, 11.3, 11.5], "RPBE": [10.6, 11.0, 11.2], "range": [0.7, 0.5, 0.5], "range_without_RPBE": [0.3, 0.2, 0.2]}}, "from_the_gas": {"about": "Of an ideal gas that is trapped at every collision, and then either leaves or takes this step, on 15 sites a nm². It assumes a free way to where the path begins, which may be a ready hole in the layer, so the real chance may be orders of magnitude lower.", "collisions_per_site_and_s_at_10_Pa": [5800.0, 5300.0, 4900.0], "log10_chance_per_collision_if_the_way_in_is_free": {"rev-vdW-DF2": [0.0, 0.0, 0.0], "r²SCAN+rVV10": [0.0, 0.0, 0.0], "optB88-vdW": [0.0, 0.0, 0.0], "RPBE": [0.0, 0.0, 0.0], "range": [0.0, 0.0, 0.0], "range_without_RPBE": [0.0, 0.0, 0.0]}}}, "in_rev-vdW-DF2": {"apart": {"RhCl(CO)2*": "Rh to 3 Rh; C to 1 Rh (×2); Cl to 1 Rh"}, "along_the_path": {"before": {"eV_against_the_top_on_the_structures_mesh": -0.01, "parting_Rh1–C2_Å": 2.1, "bonded": "Rh to 3 Rh; C to 1 Rh (×2); Cl to 1 Rh"}, "top": {"eV_against_the_top_on_the_structures_mesh": 0.0, "parting_Rh1–C2_Å": 2.13, "bonded": "Rh to 3 Rh; C to 2 Rh; C to 1 Rh; Cl to 1 Rh"}, "after": {"eV_against_the_top_on_the_structures_mesh": -0.23, "parting_Rh1–C2_Å": 2.98, "bonded": "Rh to 3 Rh; C to 3 Rh; C to 1 Rh; Cl to 1 Rh"}}, "at_the_top": {"bonds_to_the_slab_Å": {"Rh1–Rh(s)": [2.54, 2.65, 2.65], "C2–Rh(s)": [2.0, 2.37], "C4–Rh(s)": [1.99], "Cl6–Rh(s)": [2.42]}, "own_bonds_Å": {"Rh1–C2": 2.13, "C2–O3": 1.19, "Rh1–C4": 1.99, "C4–O5": 1.18, "Rh1–Cl6": 2.4}, "bader_charge_e": -0.57, "bader_charges_e": {"Rh1": 0.38, "C2": 0.76, "O3": -1.06, "C4": 0.83, "O5": -1.07, "Cl6": -0.41}, "work_function_eV": {"the_layer_alone": 5.48, "with_it": 5.76}, "wavenumbers_cm-1": "25 54 73 85 94 174 184 200 205 249 273 304 364 390 418 453 1699 1813", "to_the_nearest_spectators_Å": ["C2–H(l) 2.77", "Rh1–H(l) 3.14", "C2–H(l) 3.39"], "structure_Å": "Rh1 0.00 0.00 2.06; C2 -1.49 -1.48 1.75; O3 -1.54 -2.03 2.81; C4 -1.38 1.43 2.05; O5 -1.85 2.09 2.91; Cl6 2.11 -1.10 2.39; Rh(s) -1.41 1.09 0.09; Rh(s) -0.02 -1.35 -0.10; Rh(s) 1.31 1.01 -0.01; Rh(s) -2.66 -1.30 0.14; Rh(s) 2.66 -1.31 0.04; H(l) -4.08 -2.10 0.99; H(l) 1.31 2.62 0.94; H(l) -0.02 -4.43 0.95"}}, "doubts": ["Some of these results are doubtful; see the notes after them."], "notes_on_the_results": {"doubts": ["On a rigid slab the saddle has no imaginary mode, so its lowest one is left out of the rates."]}, "run_times": ["a search for a fragment's layers with the learned potential PET-MAD (88 atoms): 686 s on 16 vCPUs (AMD EPYC).", "anneals by molecular dynamics, and relaxations with a learned potential, and not DFT (70 atoms): 62 s on one shared H100.", "relaxations with a learned potential, and not DFT (70 atoms): 1 s on one shared H100.", "rev-vdW-DF2 relaxation of a slab in our DFT code, 4 runs (70 atoms): 29 to 44 s each on 16 vCPUs (AMD EPYC).", "rev-vdW-DF2 single point on a slab in our DFT code, with a search for lower electronic states, 3 runs (70 to 76 atoms): 61 to 319 s each on 16 vCPUs (AMD EPYC, Intel Xeon).", "a search for a fragment's poses with the learned potential PET-MAD (70 atoms): 605 s on 16 vCPUs (AMD EPYC).", "a search for a step's saddles with the learned potential PET-MAD, 2 runs (70 to 76 atoms): 516 to 1,247 s each on 16 vCPUs (AMD EPYC).", "a search for a fragment's poses among spectators with the learned potential PET-MAD (76 atoms): 491 s on 16 vCPUs (AMD EPYC).", "rev-vdW-DF2 search for a saddle and its ends in our DFT code, with the learned potential PET-MAD choosing the steps (76 atoms): 3,097 s on 16 vCPUs (Intel Xeon).", "r²SCAN+rVV10 single point on a slab in our DFT code, with a search for lower electronic states, 2 runs (70 to 76 atoms): 95 to 470 s each on 16 vCPUs (AMD EPYC, Intel Xeon).", "optB88-vdW single point on a slab in our DFT code, with a search for lower electronic states, 2 runs (70 to 76 atoms): 34 to 98 s each on 16 vCPUs (AMD EPYC).", "RPBE single point on a slab in our DFT code, with a search for lower electronic states, 2 runs (70 to 76 atoms): 29 to 59 s each on 16 vCPUs (AMD EPYC, Intel Xeon).", "rev-vdW-DF2 force constants of an adsorbate by finite differences in our DFT code (76 atoms): 616 s on 16 vCPUs (AMD EPYC)."]}